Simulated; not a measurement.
{"formula": "IOF3", "space_group": "P2_12_12_1", "property": "lattice thermal conductivity", "of": {"temperature_K": 300}, "method": {"name": "the phonons' Boltzmann equation with three-phonon, four-phonon and isotope scattering, and wave-like tunnelling between branches, on forces from r²SCAN+rVV10", "program": "The DFT code, phono3py 4.13 and FourPhonon 1.3, with our own scripts for the force constants", "known_error": "Our test against measurement left out runs that failed such a check."}, "notes": ["The crystal is taken as perfectly ordered, and any mixing of its elements on one kind of site, as in a solid solution, would usually lower the conductivity, and greatly if their masses differ widely.", "An element's sites are numbered in the order in which the structure lists them.", "Wavevectors q are in the reciprocal axes of the conventional cell.", "The values leave out spin–orbit coupling.", "The remaining notes are on the crystal's structure and ground state.", "The gap of a halide in r²SCAN+rVV10 is typically 25 to 35% too narrow, by our tests.", "With spin–orbit coupling a gap in r²SCAN+rVV10 is usually too narrow, so it needn't be nearer the real one than the gap without."], "caution": "Some of these results are doubtful; see the notes after them.", "structure": {"cell": {"a": 4.954, "b": 5.37, "c": 11.132}, "sites": [["I", "4a", 0.1563, 0.0667, 0.0903], ["O", "4a", 0.1854, 0.6578, 0.5315], ["F", "4a", 0.0335, 0.2813, 0.2197], ["F", "4a", 0.038, 0.0081, 0.6839], ["F", "4a", 0.1787, 0.1222, 0.4611]], "relaxed_in": "r²SCAN+rVV10", "starting_structure": "a calculated one from the Materials Project"}, "values": {"conductivity_W_per_m_K": null}, "ground_state": {"method": "r²SCAN+rVV10", "program": "dft", "energy_above_hull_meV_per_atom": 6, "magnetic_order": "none"}, "notes_on_the_results": {"notes": ["The conductivity isn't settled, since much of the heat would pass by tunnelling between modes, which this method overestimates in a crystal of weakly bound layers, chains or molecules.", "The solution itself came to 0.75 W/(m K), as a mean over directions. That and the figures below may be far off, and count as no values. The force constants were fitted to the forces in 70 randomly displaced supercells, with Born charges found by perturbation theory with r²SCAN.", "By direction, the solution came to 0.97 W/(m K) along a, 0.65 along b and 0.64 along c. The lowest isn't settled, since much of it is tunnelling between modes, which this method overestimates across weakly bound layers or chains. The middle principal value, 0.65, may be too high, since 35% of it is tunnelling between modes, which this method overestimates across weakly bound chains or molecules.", "The heat capacity is 2.29 MJ/(m³ K). In displacements as large as classical thermal motion's, the cubic forces are 16% of the harmonic ones. The strongest bonds set that figure, which says little of a loosely held atom. Over all the modes, most of which carry little heat, the phonons' widths are on average 7.2% of their frequencies, and would be 4.3% without four-phonon scattering. Four-phonon collisions make 27% of the scattering of those that carry the heat.", "Half of the heat is carried by phonons below 46 cm⁻¹, and nine tenths below 615, in a spectrum that reaches 845 and whose widest gap runs from 629 to 711. Half is carried by free paths of over 2.0 nm, in modes that hold 3.4% of the heat capacity. Half is carried by phonons that are faster than 1.5 km/s, and half by those that live longer than 1.4 ps. These medians follow whichever modes still carry the heat, so more scattering can raise them.", "By frequency, in steps of 100 cm⁻¹ from zero, the shares of the heat are 59, 5, 4, 10, 3, 7, 1 and 8%, with 1% above 800. By branch, counted from the lowest at each wavevector, the first 6 carry 17, 15, 14, 4, 4 and 2%, and the other 54 together 44%.", "These are the 8 modes with the largest shares of the heat on this mesh of 405 wavevectors, each with its number of equivalent wavevectors, its frequency, speed and lifetime, and their joint share: branch 3 at q = (0, 1/9, 0), ×2, 18 cm⁻¹, 2.5 km/s, 9.2 ps, 1.6%; branch 3 at q = (1/9, 0, 0), ×2, 19 cm⁻¹, 2.5 km/s, 8.1 ps, 1.5%; branch 3 at q = (0, 0, 1/5), ×2, 15 cm⁻¹, 2.4 km/s, 11 ps, 1.5%; branch 1 at q = (0, 0, 1/5), ×2, 10 cm⁻¹, 1.9 km/s, 18 ps, 1.4%; branch 3 at q = (1/9, 0, 1/5), ×4, 26 cm⁻¹, 2.4 km/s, 4.9 ps, 1.3%; branch 2 at q = (0, 0, 1/5), ×2, 15 cm⁻¹, 2.3 km/s, 12 ps, 1.3%; branch 3 at q = (1/9, 1/9, 0), ×4, 30 cm⁻¹, 2.7 km/s, 3.8 ps, 1.3%; branch 1 at q = (0, 1/9, 1/5), ×4, 13 cm⁻¹, 1.4 km/s, 16 ps, 1.3%. The modes nearest Γ also stand for the longer waves that the mesh misses, so their shares, and those of the lowest frequencies, depend on the mesh. The four-phonon rates are sampled at random, so the lifetime and share of a mode that is scattered mostly that way can be far off.", "It would be 33% higher without four-phonon scattering, the same with one isotope of each element, and 1% lower by relaxation times, which treat every collision as resisting the flow. Tunnelling between modes gives 35% of it, or 0.26 W/(m K), which is left out of the shares of the heat above. Our own correction for the longest sound waves, which phono3py's mesh samples poorly, gives 6% of the conductivity. In grains of 100 nm, whose walls scatter every phonon, it is 0.73 W/(m K), or 97% as much. That includes 0.26 W/(m K) of tunnelling, which was calculated again with the walls' scattering added to the modes' widths. Of the heat in those grains, tunnelling aside, half is carried below 52 cm⁻¹ and nine tenths below 717, and the lowest three branches carry 44%. Tunnelling isn't calculated again for the mean values without four-phonon scattering and with one isotope of each element, but is held at 0.26 W/(m K).", "By the fitted force constants, the lowest optical mode at Γ is 32 cm⁻¹, moving the atoms mostly along a, with 61% of its kinetic energy on I, 27% on F (17% on F3) and 12% on O; and the lowest mode of the waves that double the cell, at q = (0, 0, 1/2), is 22 cm⁻¹, moving the atoms mostly along a, with 63% of its kinetic energy on I and 28% on F (12% on F3). Under 40 cm⁻¹ the fit can be off by tens of cm⁻¹, and can hide a weak instability. A mode can be low because its atoms are heavy, so these shares needn't show which atom is held most loosely.", "At 300 K its phonons are strongly damped. Heat then also shifts their frequencies, which is left out, and can change the value by a third or more.", "A separate calculation of its harmonic spectrum, by frozen waves, found no imaginary mode at its own wavevectors.", "The remaining notes are on the crystal's structure and ground state.", "Learned potentials relaxed some other structures of this formula and put them higher, and DFT didn't calculate them, so one may still be lower."]}, "run_times": {"this_property": ["Drawing of randomly displaced supercells: 2 s on 4 vCPUs (AMD EPYC).", "r²SCAN+rVV10 single point, 74 runs: from 6 s (80 atoms, 2 k-points) to 36 s (100 atoms, 2×2×2 k-mesh) on 16 vCPUs, summing to 15 min.", "r²SCAN DFPT permittivity and Born charges with their ground state (20 atoms, 32 k-points, further k-points of its own for the field's response): 19 s on 16 vCPUs (AMD EPYC).", "phono3py and FourPhonon, phonon Boltzmann transport with three-phonon scattering and randomly sampled four-phonon processes, after a fit of force constants to given forces (20 atoms, 405 three-phonon q-points): 4.8 min on 16 vCPUs (AMD EPYC).", "Together these used 5.4 vCPU-hours."]}}